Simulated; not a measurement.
{"formula": "Al2CS", "space_group": "P-4m2", "property": "spin–orbit splittings at the band edges", "method": {"name": "r²SCAN with spin–orbit coupling", "program": "dft", "known_error": "In our tests on 11 semiconductors with no atom heavier than tellurium, r²SCAN's split-off energies were typically 5% under the measured ones (in Carrier and Wei, arXiv:cond-mat/0403409), while its gaps are usually too narrow, and its spin splittings have had only one test against measurement (Sakano et al., arXiv:1205.3005)."}, "notes": ["The bands, and so the gap, were made self-consistent with spin–orbit coupling, with no atom moved."], "caution": "The crystal's structure or ground state is in some doubt; see the notes after the results.", "values": {"r²SCAN_gap_without_the_coupling_eV": 0.8, "r²SCAN_gap_with_the_coupling_eV": 0.8, "valence_top_at": "Γ", "conduction_bottom_at": "M", "valence_spin_splitting_meV": 0, "valence_spin_splitting_coefficient_α_eV_Å": "under 0.05", "conduction_spin_splitting_meV": 0, "conduction_spin_splitting_coefficient_α_eV_Å": "under 0.05"}, "structure": {"cell": {"a": 3.443, "c": 5.131}, "sites": [["Al", "2g", 0, 0.5, 0.1885], ["C", "1a", 0, 0, 0], ["S", "1c", 0.5, 0.5, 0.5]], "relaxed_in": "r²SCAN", "starting_structure": "a calculated one from the Open Quantum Materials Database"}, "ground_state": {"method": "r²SCAN", "program": "dft", "energy_above_hull_meV_per_atom": 48, "magnetic_order": "none"}, "notes_on_the_results": {"notes": ["Without the coupling, the valence edge at Γ has three levels within 291 meV. With it, the second pair of levels there lies 282 meV lower than the first, and the third 302 meV lower. The closest fit to one threefold level has a split-off energy of 29 meV. That doesn't count as a value, since unrelated levels can fit so small an energy by chance.", "Without the coupling, the conduction edge isn't a threefold level that lies clear of the other bands, so it gets no split-off energy.", "Spins at the valence edge: the band's two branches lie within 1 meV of each other. Near Γ they have no splitting that is linear in k, or one with a coefficient under 0.05 eV Å.", "Spins at the conduction edge: the band's two branches lie within 1 meV of each other. Near M they have no splitting that is linear in k, or one with a coefficient under 0.05 eV Å.", "The remaining notes are on the crystal's structure and ground state.", "The crystal lies 48 meV per atom above another structure of this formula, one from OQMD in space group I-42d.", "At its size, the gap in r²SCAN is typically 20 to 40% too narrow, by our tests, and can be under half the real one."]}, "run_times": {"this_property": ["r²SCAN+SOC single point with band energies (4 atoms, 256 k-points, with a search for the band edges over many further k-points): 13 s on 4 vCPUs (AMD EPYC)."]}}